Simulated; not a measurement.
{"material": "amorphous Sc₀.₆Mg₀.₄O₁.₃ on 4H-SiC", "family": "amorphous insulators on GaN and silicon carbide", "design": {"channel": "4H-SiC", "host": "Sc", "guest": "Mg", "share": 0.4, "nitrogen": 0}, "what": "one periodic stack of amorphous Sc₀.₆Mg₀.₄O₁.₃ and 4H-SiC(0001), with two interfaces", "formula": "Mg19Sc28C120H24O73Si120", "method": "Quenched from the melt with the learned potential PET-MAD, and partly relaxed in r²SCAN with the channel's inner planes held. The barriers use this stack's line-up, HSE06 edges for the channel, and dielectric-dependent PBE0 edges for the vibrating glass. The channel is two mirrored halves, whose backs are capped with hydrogen and face each other across a gap.", "check_against_measurements": {"summary": "Barriers for holes were compared with 18 photoemission values from three groups, mostly of simple oxides on GaN. A change of insulator within one group's values was 0.63 eV off, against 1.03 eV for predicting no change, but among the metal oxides alone it was hardly better than predicting no change. Barriers for electrons failed the same check (1.6 eV off, no better than no change), and oxynitrides, the interface's own dipole and the other properties are unchecked.", "properties": {"barrier for holes": {"bar": "missed, with an error in a change of 0.63 eV, where 0.5 was allowed and predicting no change gives 1.03", "least_change_taken_as_resolved": "0.65 eV"}}, "failed": {"barrier for electrons": "an error in a change of 1.63 eV, against a bar of 0.50 and 1.60 for predicting no change"}}, "known_limit": "Against 12 measured cases on GaN and SiC, ten of this method's conduction edges were within about 0.8 eV, as often high as low. MgO's was about 3 eV too low, and that of an oxide of Al and Ti 1.5 eV too high. So a change in the barrier for electrons between insulators was no better than predicting none.", "caveats": ["By our own rule, a cell is partly crystallised if its cations' strongest Bragg peak is over half a perfect crystal's. Glassy ones have 0.15 to 0.4 of it, and some lie between.", "The hybrid's gaps of these glasses can miss those of real films by about 2 eV either way. Silica's is 9.9 eV against a measured 8.9 (Afanas'ev and Stesmans, 2000), and MgO's barriers on GaN are 2.3 eV for holes and 0.1 for electrons, against a measured 1.2 and 2.8 (Supardan and colleagues, 2019)."], "quench_ps": 13.8, "partly_crystallised": false, "strongest_bragg_peak_of_the_cations": 0.352, "barriers_ev": {"electrons": 0.765, "holes": 2.15}, "r2scan_gap_at_one_k_point_ev": 2.634, "largest_force_left_ev_angstrom": 0.479, "structure_from_learned_potential": {"lattice_angstrom": [[9.228, 5.328, 0.0], [-9.228, 5.328, 0.0], [0.0, 0.0, 45.233]], "sites_fractional": [["Si", 0.0025, 0.501, 0.6054], ["Si", 0.1693, 0.8354, 0.6057], ["Si", 0.0061, 0.0034, 0.6088], ["Si", 0.1697, 0.335, 0.6077], ["Si", 0.3358, 0.6687, 0.6065], ["Si", 0.3365, 0.1679, 0.6048], ["Si", 0.5014, 0.5044, 0.6055], ["Si", 0.6702, 0.8361, 0.6065], ["Si", 0.5012, 0.0013, 0.6056], ["Si", 0.6682, 0.3352, 0.6049], ["Si", 0.835, 0.6694, 0.6058], ["Si", 0.8346, 0.1687, 0.6061], ["C", 0.1693, 0.6681, 0.5923], ["C", 0.335, 1.0, 0.5914], ["C", 0.1678, 0.1684, 0.5928], ["C", 0.334, 0.5019, 0.5924], ["C", 0.5026, 0.8341, 0.5924], ["C", 0.5023, 0.3374, 0.5917], ["C", 0.6693, 0.67, 0.592], ["C", 0.8377, 0.0016, 0.5934], ["C", 0.6673, 0.1677, 0.5916], ["C", 0.8364, 0.5031, 0.5919], ["C", 0.0023, 0.8362, 0.5928], ["C", 0.0026, 0.3346, 0.5924], ["Si", 0.1672, 0.6668, 0.5503], ["Si", 0.3335, 0.9997, 0.55], ["Si", 0.166, 0.1667, 0.5508], ["Si", 0.333, 0.5001, 0.5505], ["Si", 0.5004, 0.8332, 0.5504], ["Si", 0.5003, 0.3342, 0.5501], ["Si", 0.6671, 0.6675, 0.5502], ["Si", 0.8344, 0.0001, 0.5509], ["Si", 0.6666, 0.1667, 0.5501], ["Si", 0.834, 0.5007, 0.5501], ["Si", 0.0004, 0.8343, 0.5506], ["Si", 0.0005, 0.3334, 0.5505], ["C", 0.1667, 0.5, 0.5364], ["C", 0.3333, 0.8333, 0.5364], ["C", 0.1667, 1.0, 0.5364], ["C", 0.3333, 0.3333, 0.5364], ["C", 0.5, 0.6667, 0.5364], ["C", 0.5, 0.1667, 0.5364], ["C", 0.6667, 0.5, 0.5364], ["C", 0.8333, 0.8333, 0.5364], ["C", 0.6667, 1.0, 0.5364], ["C", 0.8333, 0.3333, 0.5364], ["C", 0.0, 0.6667, 0.5364], ["C", 0.0, 0.1667, 0.5364], ["Si", 0.1667, 0.5, 0.4945], ["Si", 0.3333, 0.8333, 0.4945], ["Si", 0.1667, 1.0, 0.4945], ["Si", 0.3333, 0.3333, 0.4945], ["Si", 0.5, 0.6667, 0.4945], ["Si", 0.5, 0.1667, 0.4945], ["Si", 0.6667, 0.5, 0.4945], ["Si", 0.8333, 0.8333, 0.4945], ["Si", 0.6667, 1.0, 0.4945], ["Si", 0.8333, 0.3333, 0.4945], ["Si", 0.0, 0.6667, 0.4945], ["Si", 0.0, 0.1667, 0.4945], ["C", 0.1667, 0.6667, 0.4806], ["C", 0.3333, 0.0, 0.4806], ["C", 0.1667, 0.1667, 0.4806], ["C", 0.3333, 0.5, 0.4806], ["C", 0.5, 0.8333, 0.4806], ["C", 0.5, 0.3333, 0.4806], ["C", 0.6667, 0.6667, 0.4806], ["C", 0.8333, 0.0, 0.4806], ["C", 0.6667, 0.1667, 0.4806], ["C", 0.8333, 0.5, 0.4806], ["C", 0.0, 0.8333, 0.4806], ["C", 0.0, 0.3333, 0.4806], ["Si", 0.1667, 0.6667, 0.4388], ["Si", 0.3333, 0.0, 0.4388], ["Si", 0.1667, 0.1667, 0.4388], ["Si", 0.3333, 0.5, 0.4388], ["Si", 0.5, 0.8333, 0.4388], ["Si", 0.5, 0.3333, 0.4388], ["Si", 0.6667, 0.6667, 0.4388], ["Si", 0.8333, 0.0, 0.4388], ["Si", 0.6667, 0.1667, 0.4388], ["Si", 0.8333, 0.5, 0.4388], ["Si", 0.0, 0.8333, 0.4388], ["Si", 0.0, 0.3333, 0.4388], ["C", 1.0, 0.5, 0.4251], ["C", 0.1667, 0.8333, 0.4251], ["C", 0.0, 0.0, 0.4251], ["C", 0.1667, 0.3333, 0.4251], ["C", 0.3333, 0.6667, 0.4251], ["C", 0.3333, 0.1667, 0.4251], ["C", 0.5, 0.5, 0.4251], ["C", 0.6667, 0.8333, 0.4251], ["C", 0.5, 1.0, 0.4251], ["C", 0.6667, 0.3333, 0.4251], ["C", 0.8333, 0.6667, 0.4251], ["C", 0.8333, 0.1667, 0.4251], ["Si", 1.0, 0.5, 0.3832], ["Si", 0.1667, 0.8333, 0.3832], ["Si", 0.0, 0.0, 0.3832], ["Si", 0.1667, 0.3333, 0.3832], ["Si", 0.3333, 0.6667, 0.3832], ["Si", 0.3333, 0.1667, 0.3832], ["Si", 0.5, 0.5, 0.3832], ["Si", 0.6667, 0.8333, 0.3832], ["Si", 0.5, 1.0, 0.3832], ["Si", 0.6667, 0.3333, 0.3832], ["Si", 0.8333, 0.6667, 0.3832], ["Si", 0.8333, 0.1667, 0.3832], ["C", 0.1667, 0.6667, 0.3692], ["C", 0.3333, 0.0, 0.3692], ["C", 0.1667, 0.1667, 0.3692], ["C", 0.3333, 0.5, 0.3692], ["C", 0.5, 0.8333, 0.3692], ["C", 0.5, 0.3333, 0.3692], ["C", 0.6667, 0.6667, 0.3692], ["C", 0.8333, 0.0, 0.3692], ["C", 0.6667, 0.1667, 0.3692], ["C", 0.8333, 0.5, 0.3692], ["C", 0.0, 0.8333, 0.3692], ["C", 0.0, 0.3333, 0.3692], ["H", 0.1667, 0.6667, 0.3456], ["H", 0.3333, 0.0, 0.3456], ["H", 0.1667, 0.1667, 0.3456], ["H", 0.3333, 0.5, 0.3456], ["H", 0.5, 0.8333, 0.3456], ["H", 0.5, 0.3333, 0.3456], ["H", 0.6667, 0.6667, 0.3456], ["H", 0.8333, 0.0, 0.3456], ["H", 0.6667, 0.1667, 0.3456], ["H", 0.8333, 0.5, 0.3456], ["H", 0.0, 0.8333, 0.3456], ["H", 0.0, 0.3333, 0.3456], ["Si", 0.0015, 0.501, 0.0003], ["Si", 0.1675, 0.836, 0.9994], ["Si", 0.9993, 0.003, 0.0007], ["Si", 0.1659, 0.3338, 0.0016], ["Si", 0.3321, 0.6664, 0.9983], ["Si", 0.3302, 0.168, 0.9998], ["Si", 0.4997, 0.5015, 0.9989], ["Si", 0.6675, 0.8364, 0.9996], ["Si", 0.5029, 0.0061, 0.9994], ["Si", 0.6673, 0.3393, 0.0009], ["Si", 0.8345, 0.6711, 0.0011], ["Si", 0.835, 0.1693, 0.9985], ["C", 0.1681, 0.669, 0.0134], ["C", 0.3344, 0.0023, 0.0132], ["C", 0.1659, 0.1679, 0.0147], ["C", 0.3341, 0.5025, 0.0133], ["C", 0.4988, 0.8354, 0.0123], ["C", 0.4983, 0.3349, 0.0136], ["C", 0.6663, 0.6687, 0.0136], ["C", 0.8324, 0.0022, 0.0138], ["C", 0.6682, 0.1708, 0.0134], ["C", 0.8355, 0.504, 0.014], ["C", 0.0016, 0.8364, 0.0139], ["C", 0.9996, 0.3346, 0.0141], ["Si", 0.1672, 0.6672, 0.0554], ["Si", 0.3336, 0.0003, 0.0554], ["Si", 0.1665, 0.1668, 0.056], ["Si", 0.3338, 0.5008, 0.0554], ["Si", 0.4995, 0.8336, 0.0551], ["Si", 0.4994, 0.3335, 0.0555], ["Si", 0.6664, 0.667, 0.0556], ["Si", 0.833, 0.0005, 0.0555], ["Si", 0.6669, 0.1671, 0.0554], ["Si", 0.8339, 0.5007, 0.0559], ["Si", 0.0004, 0.8338, 0.0558], ["Si", 0.9995, 0.3333, 0.0557], ["C", 0.1667, 0.5, 0.0695], ["C", 0.3333, 0.8333, 0.0695], ["C", 0.1667, 1.0, 0.0695], ["C", 0.3333, 0.3333, 0.0695], ["C", 0.5, 0.6667, 0.0695], ["C", 0.5, 0.1667, 0.0695], ["C", 0.6667, 0.5, 0.0695], ["C", 0.8333, 0.8333, 0.0695], ["C", 0.6667, 1.0, 0.0695], ["C", 0.8333, 0.3333, 0.0695], ["C", 0.0, 0.6667, 0.0695], ["C", 0.0, 0.1667, 0.0695], ["Si", 0.1667, 0.5, 0.1113], ["Si", 0.3333, 0.8333, 0.1113], ["Si", 0.1667, 1.0, 0.1113], ["Si", 0.3333, 0.3333, 0.1113], ["Si", 0.5, 0.6667, 0.1113], ["Si", 0.5, 0.1667, 0.1113], ["Si", 0.6667, 0.5, 0.1113], ["Si", 0.8333, 0.8333, 0.1113], ["Si", 0.6667, 1.0, 0.1113], ["Si", 0.8333, 0.3333, 0.1113], ["Si", 0.0, 0.6667, 0.1113], ["Si", 0.0, 0.1667, 0.1113], ["C", 0.1667, 0.6667, 0.1253], ["C", 0.3333, 0.0, 0.1253], ["C", 0.1667, 0.1667, 0.1253], ["C", 0.3333, 0.5, 0.1253], ["C", 0.5, 0.8333, 0.1253], ["C", 0.5, 0.3333, 0.1253], ["C", 0.6667, 0.6667, 0.1253], ["C", 0.8333, 0.0, 0.1253], ["C", 0.6667, 0.1667, 0.1253], ["C", 0.8333, 0.5, 0.1253], ["C", 0.0, 0.8333, 0.1253], ["C", 0.0, 0.3333, 0.1253], ["Si", 0.1667, 0.6667, 0.167], ["Si", 0.3333, 0.0, 0.167], ["Si", 0.1667, 0.1667, 0.167], ["Si", 0.3333, 0.5, 0.167], ["Si", 0.5, 0.8333, 0.167], ["Si", 0.5, 0.3333, 0.167], ["Si", 0.6667, 0.6667, 0.167], ["Si", 0.8333, 0.0, 0.167], ["Si", 0.6667, 0.1667, 0.167], ["Si", 0.8333, 0.5, 0.167], ["Si", 0.0, 0.8333, 0.167], ["Si", 0.0, 0.3333, 0.167], ["C", 1.0, 0.5, 0.1808], ["C", 0.1667, 0.8333, 0.1808], ["C", 0.0, 0.0, 0.1808], ["C", 0.1667, 0.3333, 0.1808], ["C", 0.3333, 0.6667, 0.1808], ["C", 0.3333, 0.1667, 0.1808], ["C", 0.5, 0.5, 0.1808], ["C", 0.6667, 0.8333, 0.1808], ["C", 0.5, 1.0, 0.1808], ["C", 0.6667, 0.3333, 0.1808], ["C", 0.8333, 0.6667, 0.1808], ["C", 0.8333, 0.1667, 0.1808], ["Si", 1.0, 0.5, 0.2227], ["Si", 0.1667, 0.8333, 0.2227], ["Si", 0.0, 0.0, 0.2227], ["Si", 0.1667, 0.3333, 0.2227], ["Si", 0.3333, 0.6667, 0.2227], ["Si", 0.3333, 0.1667, 0.2227], ["Si", 0.5, 0.5, 0.2227], ["Si", 0.6667, 0.8333, 0.2227], ["Si", 0.5, 1.0, 0.2227], ["Si", 0.6667, 0.3333, 0.2227], ["Si", 0.8333, 0.6667, 0.2227], ["Si", 0.8333, 0.1667, 0.2227], ["C", 0.1667, 0.6667, 0.2366], ["C", 0.3333, 0.0, 0.2366], ["C", 0.1667, 0.1667, 0.2366], ["C", 0.3333, 0.5, 0.2366], ["C", 0.5, 0.8333, 0.2366], ["C", 0.5, 0.3333, 0.2366], ["C", 0.6667, 0.6667, 0.2366], ["C", 0.8333, 0.0, 0.2366], ["C", 0.6667, 0.1667, 0.2366], ["C", 0.8333, 0.5, 0.2366], ["C", 0.0, 0.8333, 0.2366], ["C", 0.0, 0.3333, 0.2366], ["H", 0.1667, 0.6667, 0.2603], ["H", 0.3333, 0.0, 0.2603], ["H", 0.1667, 0.1667, 0.2603], ["H", 0.3333, 0.5, 0.2603], ["H", 0.5, 0.8333, 0.2603], ["H", 0.5, 0.3333, 0.2603], ["H", 0.6667, 0.6667, 0.2603], ["H", 0.8333, 0.0, 0.2603], ["H", 0.6667, 0.1667, 0.2603], ["H", 0.8333, 0.5, 0.2603], ["H", 0.0, 0.8333, 0.2603], ["H", 0.0, 0.3333, 0.2603], ["O", 0.6607, 0.8397, 0.9029], ["O", 0.6761, 0.3448, 0.6409], ["O", 0.2119, 0.1934, 0.8482], ["Sc", 0.1675, 0.4907, 0.671], ["Mg", 0.2071, 0.7331, 0.8885], ["Sc", 0.1567, 0.1705, 0.9362], ["O", 0.7642, 0.6315, 0.7713], ["O", 0.302, 0.0104, 0.6992], ["Sc", 0.2066, 0.1133, 0.7568], ["O", 0.0037, 0.5004, 0.6424], ["O", 0.3824, 0.8822, 0.9109], ["O", 0.6203, 0.7783, 0.8406], ["Mg", 0.7849, 0.6165, 0.7247], ["Mg", 0.2528, 0.4173, 0.794], ["O", 0.1716, 0.346, 0.9086], ["O", 0.3295, 0.6582, 0.9612], ["O", 0.4992, 0.9911, 0.6418], ["Sc", 0.7274, 0.2468, 0.7749], ["Sc", 0.1298, 0.0262, 0.875], ["O", 0.3122, 0.1565, 0.9638], ["O", 0.31, 0.1245, 0.9064], ["Sc", 0.5155, 0.8289, 0.8727], ["O", 0.3055, 0.0439, 0.7942], ["O", 0.025, 0.5963, 0.9058], ["Mg", 0.9689, 0.1739, 0.7122], ["O", 0.1583, 0.1897, 0.7138], ["O", 0.0112, 0.5067, 0.9638], ["Mg", 0.0037, 0.67, 0.9437], ["Mg", 0.5802, 0.4348, 0.7715], ["Mg", 0.5653, 0.5692, 0.835], ["O", 0.5104, 0.5233, 0.6417], ["O", 0.0138, 0.0005, 0.6458], ["O", 0.593, 0.0424, 0.8686], ["Sc", 0.8303, 0.8668, 0.9343], ["O", 0.1623, 0.3303, 0.9652], ["O", 0.8316, 0.1737, 0.9628], ["Sc", 0.2351, 0.134, 0.6755], ["Sc", 0.631, 0.4679, 0.668], ["Mg", 0.8943, 0.8361, 0.7774], ["O", 0.8247, 0.1692, 0.6417], ["O", 0.7105, 0.1187, 0.8084], ["O", 0.1654, 0.2045, 0.7894], ["Sc", 0.2348, 0.8655, 0.8211], ["Sc", 0.6651, 0.2165, 0.8413], ["Mg", 0.5002, 0.8336, 0.9403], ["O", 0.0592, 0.9123, 0.7527], ["O", 0.166, 0.8364, 0.9628], ["O", 0.3393, 0.1612, 0.64], ["O", 0.7734, 0.6252, 0.8462], ["Sc", 0.1584, 0.4787, 0.9384], ["O", 0.9604, 0.7847, 0.6989], ["O", 0.4075, 0.2889, 0.7485], ["O", 0.9524, 0.9605, 0.8499], ["Sc", 0.6385, 0.9049, 0.8023], ["Sc", 0.9971, 0.6653, 0.6686], ["O", 0.1206, 0.3659, 0.8291], ["O", 0.9192, 0.4536, 0.7699], ["Sc", 0.7852, 0.8007, 0.8688], ["O", 0.2484, 0.7838, 0.7513], ["O", 0.6729, 0.3521, 0.9645], ["O", 0.6627, 0.6503, 0.6936], ["O", 0.5499, 0.0988, 0.7507], ["Sc", 0.3615, 0.6963, 0.7341], ["Sc", 0.2443, 0.4302, 0.8668], ["O", 0.5096, 0.0166, 0.9621], ["Mg", 0.4088, 0.9419, 0.7735], ["Sc", 0.5186, 0.2123, 0.7177], ["Sc", 0.6646, 0.5104, 0.9391], ["Mg", 0.141, 0.8396, 0.7233], ["O", 0.312, 0.6434, 0.8741], ["O", 0.8381, 0.1909, 0.7429], ["O", 0.847, 0.9684, 0.7957], ["O", 0.5475, 0.8477, 0.7586], ["O", 0.6722, 0.8393, 0.6439], ["Sc", 0.5064, 0.6758, 0.6719], ["Sc", 0.8349, 0.5303, 0.8815], ["O", 0.0029, 0.0076, 0.9096], ["Sc", 0.847, 0.8524, 0.6741], ["O", 0.4472, 0.4429, 0.8035], ["O", 0.8377, 0.6748, 0.964], ["O", 0.8046, 0.9899, 0.6973], ["Mg", 0.3287, 0.9999, 0.9413], ["O", 0.3374, 0.67, 0.6436], ["O", 0.4719, 0.1997, 0.8521], ["O", 0.6682, 0.1709, 0.6952], ["O", 0.6868, 0.3874, 0.738], ["O", 0.6662, 0.8379, 0.9633], ["O", 0.8399, 0.4141, 0.8478], ["O", 0.4458, 0.4671, 0.8685], ["O", 0.9965, 0.0065, 0.9646], ["Mg", 0.1217, 0.6052, 0.7758], ["O", 0.0587, 0.6905, 0.8077], ["O", 0.8329, 0.6719, 0.6426], ["O", 0.9933, 0.3548, 0.6944], ["O", 0.1758, 0.344, 0.6438], ["O", 0.807, 0.6892, 0.9081], ["Mg", 0.6861, 0.1994, 0.945], ["O", 0.4975, 0.8482, 0.6953], ["Sc", 0.3385, 0.873, 0.6714], ["Mg", 0.3432, 0.3772, 0.7181], ["Mg", 0.823, 0.3234, 0.6648], ["Sc", 0.8735, 0.3868, 0.7251], ["O", 0.2537, 0.5352, 0.762], ["Mg", 0.4116, 0.0344, 0.8806], ["Sc", 0.0185, 0.1418, 0.8214], ["O", 0.6552, 0.3816, 0.9047], ["O", 0.2104, 0.8911, 0.8644], ["Sc", 0.8477, 0.5391, 0.8099], ["O", 0.5085, 0.5016, 0.9628], ["O", 0.3411, 0.5433, 0.6999], ["O", 0.8277, 0.4942, 0.6904], ["Mg", 0.4584, 0.3108, 0.8856], ["Mg", 0.6712, 0.0172, 0.6654], ["O", 0.4493, 0.3196, 0.6895], ["Sc", 0.3686, 0.2317, 0.8177], ["Sc", 0.657, 0.0094, 0.7267], ["O", 0.169, 0.8281, 0.6422], ["O", 0.172, 0.6891, 0.6929], ["O", 0.4131, 0.8608, 0.8132], ["O", 0.6466, 0.3414, 0.8025]]}, "structure_after_r2scan": {"lattice_angstrom": [[9.228, 5.328, 0.0], [-9.228, 5.328, 0.0], [0.0, 0.0, 45.233]], "sites_fractional": [["Si", 0.0029, 0.4987, 0.6053], ["Si", 0.172, 0.8359, 0.6059], ["Si", 0.0045, 0.0017, 0.607], ["Si", 0.1691, 0.3343, 0.6068], ["Si", 0.3372, 0.667, 0.6064], ["Si", 0.3343, 0.1662, 0.6075], ["Si", 0.5018, 0.5013, 0.6052], ["Si", 0.6702, 0.8336, 0.6058], ["Si", 0.5028, 0.9997, 0.6057], ["Si", 0.6701, 0.3319, 0.6049], ["Si", 0.8365, 0.6672, 0.605], ["Si", 0.836, 0.1669, 0.6055], ["C", 0.1702, 0.6673, 0.5927], ["C", 0.3367, 0.0014, 0.5923], ["C", 0.1688, 0.1677, 0.5928], ["C", 0.3354, 0.5009, 0.5921], ["C", 0.5029, 0.8326, 0.5922], ["C", 0.5017, 0.3333, 0.5928], ["C", 0.6698, 0.6676, 0.5918], ["C", 0.8368, 0.9996, 0.5925], ["C", 0.6682, 0.1654, 0.5915], ["C", 0.8368, 0.5007, 0.5917], ["C", 0.0038, 0.8346, 0.5925], ["C", 0.0025, 0.3333, 0.5918], ["Si", 0.1674, 0.6667, 0.5505], ["Si", 0.3339, 0.0004, 0.5505], ["Si", 0.1668, 0.1668, 0.5508], ["Si", 0.3334, 0.5001, 0.5504], ["Si", 0.5004, 0.8329, 0.5504], ["Si", 0.4997, 0.3329, 0.5506], ["Si", 0.6672, 0.667, 0.5501], ["Si", 0.8341, 0.9999, 0.5505], ["Si", 0.6666, 0.1662, 0.5501], ["Si", 0.834, 0.5001, 0.5501], ["Si", 0.0008, 0.8338, 0.5504], ["Si", 0.0004, 0.3332, 0.5503], ["C", 0.1667, 0.5, 0.5364], ["C", 0.3333, 0.8333, 0.5364], ["C", 0.1667, 1.0, 0.5364], ["C", 0.3333, 0.3333, 0.5364], ["C", 0.5, 0.6667, 0.5364], ["C", 0.5, 0.1667, 0.5364], ["C", 0.6667, 0.5, 0.5364], ["C", 0.8333, 0.8333, 0.5364], ["C", 0.6667, 1.0, 0.5364], ["C", 0.8333, 0.3333, 0.5364], ["C", 0.0, 0.6667, 0.5364], ["C", 0.0, 0.1667, 0.5364], ["Si", 0.1667, 0.5, 0.4945], ["Si", 0.3333, 0.8333, 0.4945], ["Si", 0.1667, 1.0, 0.4945], ["Si", 0.3333, 0.3333, 0.4945], ["Si", 0.5, 0.6667, 0.4945], ["Si", 0.5, 0.1667, 0.4945], ["Si", 0.6667, 0.5, 0.4945], ["Si", 0.8333, 0.8333, 0.4945], ["Si", 0.6667, 1.0, 0.4945], ["Si", 0.8333, 0.3333, 0.4945], ["Si", 0.0, 0.6667, 0.4945], ["Si", 0.0, 0.1667, 0.4945], ["C", 0.1667, 0.6667, 0.4806], ["C", 0.3333, 0.0, 0.4806], ["C", 0.1667, 0.1667, 0.4806], ["C", 0.3333, 0.5, 0.4806], ["C", 0.5, 0.8333, 0.4806], ["C", 0.5, 0.3333, 0.4806], ["C", 0.6667, 0.6667, 0.4806], ["C", 0.8333, 0.0, 0.4806], ["C", 0.6667, 0.1667, 0.4806], ["C", 0.8333, 0.5, 0.4806], ["C", 0.0, 0.8333, 0.4806], ["C", 0.0, 0.3333, 0.4806], ["Si", 0.1667, 0.6667, 0.4388], ["Si", 0.3333, 0.0, 0.4388], ["Si", 0.1667, 0.1667, 0.4388], ["Si", 0.3333, 0.5, 0.4388], ["Si", 0.5, 0.8333, 0.4388], ["Si", 0.5, 0.3333, 0.4388], ["Si", 0.6667, 0.6667, 0.4388], ["Si", 0.8333, 0.0, 0.4388], ["Si", 0.6667, 0.1667, 0.4388], ["Si", 0.8333, 0.5, 0.4388], ["Si", 0.0, 0.8333, 0.4388], ["Si", 0.0, 0.3333, 0.4388], ["C", 1.0, 0.5, 0.4251], ["C", 0.1667, 0.8333, 0.4251], ["C", 0.0, 0.0, 0.4251], ["C", 0.1667, 0.3333, 0.4251], ["C", 0.3333, 0.6667, 0.4251], ["C", 0.3333, 0.1667, 0.4251], ["C", 0.5, 0.5, 0.4251], ["C", 0.6667, 0.8333, 0.4251], ["C", 0.5, 1.0, 0.4251], ["C", 0.6667, 0.3333, 0.4251], ["C", 0.8333, 0.6667, 0.4251], ["C", 0.8333, 0.1667, 0.4251], ["Si", 1.0, 0.5, 0.3832], ["Si", 0.1667, 0.8333, 0.3832], ["Si", 0.0, 0.0, 0.3832], ["Si", 0.1667, 0.3333, 0.3832], ["Si", 0.3333, 0.6667, 0.3832], ["Si", 0.3333, 0.1667, 0.3832], ["Si", 0.5, 0.5, 0.3832], ["Si", 0.6667, 0.8333, 0.3832], ["Si", 0.5, 1.0, 0.3832], ["Si", 0.6667, 0.3333, 0.3832], ["Si", 0.8333, 0.6667, 0.3832], ["Si", 0.8333, 0.1667, 0.3832], ["C", 0.1667, 0.6667, 0.3692], ["C", 0.3333, 0.0, 0.3692], ["C", 0.1667, 0.1667, 0.3692], ["C", 0.3333, 0.5, 0.3692], ["C", 0.5, 0.8333, 0.3692], ["C", 0.5, 0.3333, 0.3692], ["C", 0.6667, 0.6667, 0.3692], ["C", 0.8333, 0.0, 0.3692], ["C", 0.6667, 0.1667, 0.3692], ["C", 0.8333, 0.5, 0.3692], ["C", 0.0, 0.8333, 0.3692], ["C", 0.0, 0.3333, 0.3692], ["H", 0.1667, 0.6667, 0.3456], ["H", 0.3333, 0.0, 0.3456], ["H", 0.1667, 0.1667, 0.3456], ["H", 0.3333, 0.5, 0.3456], ["H", 0.5, 0.8333, 0.3456], ["H", 0.5, 0.3333, 0.3456], ["H", 0.6667, 0.6667, 0.3456], ["H", 0.8333, 0.0, 0.3456], ["H", 0.6667, 0.1667, 0.3456], ["H", 0.8333, 0.5, 0.3456], ["H", 0.0, 0.8333, 0.3456], ["H", 0.0, 0.3333, 0.3456], ["Si", 0.9982, 0.4981, 0.0004], ["Si", 0.1632, 0.8311, 0.9991], ["Si", 0.9956, 0.0013, 0.0013], ["Si", 0.1625, 0.3316, 0.0019], ["Si", 0.3275, 0.661, 0.999], ["Si", 0.3274, 0.1673, 0.9999], ["Si", 0.4997, 0.4999, 0.9986], ["Si", 0.668, 0.8344, 0.9993], ["Si", 0.5007, 0.0034, 0.9993], ["Si", 0.6642, 0.3361, 0.0015], ["Si", 0.8315, 0.6676, 0.0009], ["Si", 0.8317, 0.1681, 0.9981], ["C", 0.165, 0.6663, 0.0136], ["C", 0.3314, 0.9998, 0.0126], ["C", 0.1634, 0.166, 0.0149], ["C", 0.3329, 0.4992, 0.0134], ["C", 0.4974, 0.8325, 0.0118], ["C", 0.4958, 0.3328, 0.0138], ["C", 0.6649, 0.667, 0.0136], ["C", 0.8298, 0.0012, 0.014], ["C", 0.6652, 0.168, 0.0136], ["C", 0.8329, 0.5015, 0.0142], ["C", 0.9989, 0.834, 0.0137], ["C", 0.9967, 0.3324, 0.0143], ["Si", 0.1666, 0.6666, 0.0554], ["Si", 0.3331, 0.9999, 0.0551], ["Si", 0.1661, 0.1665, 0.0561], ["Si", 0.3337, 0.5001, 0.0554], ["Si", 0.4994, 0.8331, 0.0549], ["Si", 0.4987, 0.3331, 0.0555], ["Si", 0.6662, 0.6667, 0.0554], ["Si", 0.8325, 0.0004, 0.0555], ["Si", 0.6665, 0.1666, 0.0554], ["Si", 0.8336, 0.5004, 0.0558], ["Si", 0.9998, 0.8332, 0.0556], ["Si", 0.9988, 0.3327, 0.0557], ["C", 0.1667, 0.5, 0.0695], ["C", 0.3333, 0.8333, 0.0695], ["C", 0.1667, 1.0, 0.0695], ["C", 0.3333, 0.3333, 0.0695], ["C", 0.5, 0.6667, 0.0695], ["C", 0.5, 0.1667, 0.0695], ["C", 0.6667, 0.5, 0.0695], ["C", 0.8333, 0.8333, 0.0695], ["C", 0.6667, 1.0, 0.0695], ["C", 0.8333, 0.3333, 0.0695], ["C", 0.0, 0.6667, 0.0695], ["C", 0.0, 0.1667, 0.0695], ["Si", 0.1667, 0.5, 0.1113], ["Si", 0.3333, 0.8333, 0.1113], ["Si", 0.1667, 1.0, 0.1113], ["Si", 0.3333, 0.3333, 0.1113], ["Si", 0.5, 0.6667, 0.1113], ["Si", 0.5, 0.1667, 0.1113], ["Si", 0.6667, 0.5, 0.1113], ["Si", 0.8333, 0.8333, 0.1113], ["Si", 0.6667, 1.0, 0.1113], ["Si", 0.8333, 0.3333, 0.1113], ["Si", 0.0, 0.6667, 0.1113], ["Si", 0.0, 0.1667, 0.1113], ["C", 0.1667, 0.6667, 0.1253], ["C", 0.3333, 0.0, 0.1253], ["C", 0.1667, 0.1667, 0.1253], ["C", 0.3333, 0.5, 0.1253], ["C", 0.5, 0.8333, 0.1253], ["C", 0.5, 0.3333, 0.1253], ["C", 0.6667, 0.6667, 0.1253], ["C", 0.8333, 0.0, 0.1253], ["C", 0.6667, 0.1667, 0.1253], ["C", 0.8333, 0.5, 0.1253], ["C", 0.0, 0.8333, 0.1253], ["C", 0.0, 0.3333, 0.1253], ["Si", 0.1667, 0.6667, 0.167], ["Si", 0.3333, 0.0, 0.167], ["Si", 0.1667, 0.1667, 0.167], ["Si", 0.3333, 0.5, 0.167], ["Si", 0.5, 0.8333, 0.167], ["Si", 0.5, 0.3333, 0.167], ["Si", 0.6667, 0.6667, 0.167], ["Si", 0.8333, 0.0, 0.167], ["Si", 0.6667, 0.1667, 0.167], ["Si", 0.8333, 0.5, 0.167], ["Si", 0.0, 0.8333, 0.167], ["Si", 0.0, 0.3333, 0.167], ["C", 1.0, 0.5, 0.1808], ["C", 0.1667, 0.8333, 0.1808], ["C", 0.0, 0.0, 0.1808], ["C", 0.1667, 0.3333, 0.1808], ["C", 0.3333, 0.6667, 0.1808], ["C", 0.3333, 0.1667, 0.1808], ["C", 0.5, 0.5, 0.1808], ["C", 0.6667, 0.8333, 0.1808], ["C", 0.5, 1.0, 0.1808], ["C", 0.6667, 0.3333, 0.1808], ["C", 0.8333, 0.6667, 0.1808], ["C", 0.8333, 0.1667, 0.1808], ["Si", 1.0, 0.5, 0.2227], ["Si", 0.1667, 0.8333, 0.2227], ["Si", 0.0, 0.0, 0.2227], ["Si", 0.1667, 0.3333, 0.2227], ["Si", 0.3333, 0.6667, 0.2227], ["Si", 0.3333, 0.1667, 0.2227], ["Si", 0.5, 0.5, 0.2227], ["Si", 0.6667, 0.8333, 0.2227], ["Si", 0.5, 1.0, 0.2227], ["Si", 0.6667, 0.3333, 0.2227], ["Si", 0.8333, 0.6667, 0.2227], ["Si", 0.8333, 0.1667, 0.2227], ["C", 0.1667, 0.6667, 0.2366], ["C", 0.3333, 0.0, 0.2366], ["C", 0.1667, 0.1667, 0.2366], ["C", 0.3333, 0.5, 0.2366], ["C", 0.5, 0.8333, 0.2366], ["C", 0.5, 0.3333, 0.2366], ["C", 0.6667, 0.6667, 0.2366], ["C", 0.8333, 0.0, 0.2366], ["C", 0.6667, 0.1667, 0.2366], ["C", 0.8333, 0.5, 0.2366], ["C", 0.0, 0.8333, 0.2366], ["C", 0.0, 0.3333, 0.2366], ["H", 0.1667, 0.6667, 0.2603], ["H", 0.3333, 0.0, 0.2603], ["H", 0.1667, 0.1667, 0.2603], ["H", 0.3333, 0.5, 0.2603], ["H", 0.5, 0.8333, 0.2603], ["H", 0.5, 0.3333, 0.2603], ["H", 0.6667, 0.6667, 0.2603], ["H", 0.8333, 0.0, 0.2603], ["H", 0.6667, 0.1667, 0.2603], ["H", 0.8333, 0.5, 0.2603], ["H", 0.0, 0.8333, 0.2603], ["H", 0.0, 0.3333, 0.2603], ["O", 0.7016, 0.7988, 0.9015], ["O", 0.6832, 0.3378, 0.6409], ["O", 0.2383, 0.1627, 0.8522], ["Sc", 0.1712, 0.4857, 0.6708], ["Mg", 0.2306, 0.6878, 0.8855], ["Sc", 0.146, 0.165, 0.9382], ["O", 0.7319, 0.6083, 0.7651], ["O", 0.32, 0.9927, 0.7006], ["Sc", 0.2166, 0.0775, 0.7567], ["O", 0.0046, 0.4982, 0.6423], ["O", 0.4118, 0.8238, 0.9073], ["O", 0.6434, 0.7333, 0.8412], ["Mg", 0.7341, 0.5554, 0.7241], ["Mg", 0.2642, 0.3753, 0.7959], ["O", 0.1689, 0.3276, 0.9095], ["O", 0.3208, 0.6478, 0.9623], ["O", 0.5037, 0.9879, 0.6419], ["Sc", 0.7325, 0.2162, 0.7737], ["Sc", 0.1582, 0.9914, 0.878], ["O", 0.3076, 0.1579, 0.9636], ["O", 0.3472, 0.0823, 0.9061], ["Sc", 0.5378, 0.7798, 0.875], ["O", 0.3181, 0.0043, 0.7943], ["O", 0.056, 0.5612, 0.9074], ["Mg", 0.9814, 0.1651, 0.7099], ["O", 0.1638, 0.1582, 0.7106], ["O", 0.0055, 0.5017, 0.9641], ["Mg", 0.0028, 0.6596, 0.9406], ["Mg", 0.5851, 0.4024, 0.7739], ["Mg", 0.5801, 0.5221, 0.8392], ["O", 0.511, 0.5152, 0.6416], ["O", 0.0066, 0.994, 0.6436], ["O", 0.6136, 0.9916, 0.8665], ["Sc", 0.8431, 0.8475, 0.9354], ["O", 0.1549, 0.3254, 0.9658], ["O", 0.8249, 0.1736, 0.9625], ["Sc", 0.1838, 0.0433, 0.6742], ["Sc", 0.6499, 0.4741, 0.6653], ["Mg", 0.8864, 0.8012, 0.7726], ["O", 0.8302, 0.1661, 0.6411], ["O", 0.7088, 0.0755, 0.8055], ["O", 0.1816, 0.1614, 0.7916], ["Sc", 0.2532, 0.8271, 0.8215], ["Sc", 0.6796, 0.1664, 0.8409], ["Mg", 0.4943, 0.8196, 0.9448], ["O", 0.0662, 0.8731, 0.7523], ["O", 0.1605, 0.8279, 0.9624], ["O", 0.3251, 0.1574, 0.6432], ["O", 0.7919, 0.5722, 0.8486], ["Sc", 0.1513, 0.4721, 0.9379], ["O", 0.0155, 0.8343, 0.6905], ["O", 0.4089, 0.2583, 0.7492], ["O", 0.9842, 0.9184, 0.8511], ["Sc", 0.6473, 0.8629, 0.803], ["Sc", 0.0046, 0.6653, 0.6678], ["O", 0.1288, 0.3156, 0.831], ["O", 0.934, 0.4279, 0.772], ["Sc", 0.8129, 0.7577, 0.8684], ["O", 0.2617, 0.7471, 0.7514], ["O", 0.667, 0.3476, 0.9654], ["O", 0.6795, 0.658, 0.6918], ["O", 0.555, 0.0699, 0.7494], ["Sc", 0.3832, 0.665, 0.7368], ["Sc", 0.2608, 0.386, 0.868], ["O", 0.504, 0.0092, 0.9617], ["Mg", 0.4258, 0.9107, 0.7732], ["Sc", 0.5272, 0.1906, 0.7164], ["Sc", 0.664, 0.4951, 0.9381], ["Mg", 0.1576, 0.8107, 0.723], ["O", 0.3323, 0.5991, 0.8687], ["O", 0.8494, 0.1747, 0.7418], ["O", 0.8618, 0.9345, 0.7975], ["O", 0.5678, 0.8242, 0.7583], ["O", 0.6722, 0.833, 0.643], ["Sc", 0.5097, 0.6644, 0.6714], ["Sc", 0.8546, 0.4827, 0.8842], ["O", 0.0321, 0.9813, 0.9122], ["Sc", 0.8466, 0.8443, 0.6721], ["O", 0.4553, 0.3991, 0.808], ["O", 0.8331, 0.6685, 0.9637], ["O", 0.8139, 0.9846, 0.6956], ["Mg", 0.3253, 0.9998, 0.9449], ["O", 0.3417, 0.6688, 0.6438], ["O", 0.4912, 0.1545, 0.8522], ["O", 0.6779, 0.1587, 0.6943], ["O", 0.6965, 0.3524, 0.7415], ["O", 0.6716, 0.8344, 0.9628], ["O", 0.8579, 0.3615, 0.8509], ["O", 0.4725, 0.4316, 0.8754], ["O", 0.9891, 0.0059, 0.9653], ["Mg", 0.1402, 0.5719, 0.7773], ["O", 0.0811, 0.6432, 0.8118], ["O", 0.8363, 0.6656, 0.6419], ["O", 0.9996, 0.3473, 0.6945], ["O", 0.1728, 0.348, 0.6425], ["O", 0.846, 0.6504, 0.9092], ["Mg", 0.6844, 0.2041, 0.9427], ["O", 0.5047, 0.8326, 0.6954], ["Sc", 0.35, 0.8573, 0.6713], ["Mg", 0.3481, 0.3457, 0.7152], ["Mg", 0.83, 0.317, 0.6652], ["Sc", 0.8873, 0.3793, 0.7267], ["O", 0.2733, 0.5018, 0.7645], ["Mg", 0.4352, 0.9863, 0.8814], ["Sc", 0.0334, 0.0956, 0.8232], ["O", 0.6771, 0.3378, 0.9082], ["O", 0.2326, 0.8522, 0.865], ["Sc", 0.8734, 0.4859, 0.8154], ["O", 0.5153, 0.5008, 0.9625], ["O", 0.3467, 0.5241, 0.6999], ["O", 0.8416, 0.5013, 0.6931], ["Mg", 0.4832, 0.2652, 0.8861], ["Mg", 0.6791, 0.0124, 0.6642], ["O", 0.5193, 0.3584, 0.6965], ["Sc", 0.38, 0.1874, 0.8189], ["Sc", 0.6678, 0.9904, 0.7257], ["O", 0.1781, 0.8362, 0.6427], ["O", 0.1723, 0.6766, 0.6915], ["O", 0.4275, 0.8196, 0.8118], ["O", 0.6665, 0.3141, 0.8043]]}, "definitions": "The barrier for holes is the channel's valence edge less the insulator's, and that for electrons is the insulator's conduction edge less the channel's. By our own rule, the glass's valence edge passes over one filled level for every 20 anions, which in oxides usually puts it 0.2 to 0.7 eV under the highest, and with nitrogen can put it further. Its conduction edge passes over up to as many empty levels that are spread over fewer than ten atoms.", "run_times": ["r²SCAN and HSE06 on the channel's crystal (8 atoms): 8 s on 16 vCPUs (Intel Xeon).", "melt, quench and vibrations of the glass with PET-MAD, 6 runs (115 atoms): 2,374 to 2,617 s each on 4 vCPUs (AMD EPYC).", "r²SCAN relaxation of the glass in the DFT code, 6 runs (115 atoms): 91 to 563 s each on 16 vCPUs (AMD EPYC, Intel Xeon).", "levels of the glass in the DFT code, once with HSE06 and twice with dielectric-dependent PBE0, 6 runs (115 atoms): 310 to 725 s each on 16 vCPUs (AMD EPYC, Intel Xeon).", "melt and quench of the insulator on the channel with PET-MAD, 10 runs (288 atoms): 724 to 2,003 s each on 16 vCPUs (AMD EPYC, Intel Xeon).", "r²SCAN relaxation of the stack in the DFT code, 10 runs (384 atoms): 183 to 628 s each on 16 vCPUs (AMD EPYC, Intel Xeon)."]}